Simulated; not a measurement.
{"formula": "ScGa3N4", "space_group": "Cm", "property": "thermal expansion", "method": {"name": "the quasi-harmonic approximation to first order (Grüneisen's relation), by finite displacements in r²SCAN", "program": "The DFT code for the forces and stresses, with our own scripts for the phonons and their sums", "known_error": "In our test of r²SCAN on 31 insulators without moments, mostly simple and all bonded in three dimensions, which left out unsettled results, the mean coefficient near 300 K was typically 9% from the measured one, and nine in ten were within 20%."}, "notes": ["Wavevectors q are in the reciprocal axes of the conventional cell.", "The remaining notes are on the crystal's structure and ground state.", "The gap in r²SCAN is typically 20 to 30% too narrow, by our tests."], "structure": {"cell": {"a": 11.922, "b": 3.263, "c": 5.664, "beta": 118.33}, "sites": [["Sc", "2a", 0, 0, 0], ["Ga", "2a", 0.2433, 0, 0.9038], ["Ga", "2a", 0.4974, 0, 0.4916], ["Ga", "2a", 0.7493, 0, 0.4161], ["N", "2a", 0.057, 0, 0.7067], ["N", "2a", 0.3067, 0, 0.3015], ["N", "2a", 0.5645, 0, 0.242], ["N", "2a", 0.8014, 0, 0.8011]], "relaxed_in": "r²SCAN", "starting_structure": "an ordered model of a disordered alloy, made by putting other elements into a structure from the Materials Project or the Crystallography Open Database and relaxing it with the learned potential PET-OMat"}, "values": {"mean_linear_expansion_at_300_K_1e-6_per_K": null}, "ground_state": {"method": "r²SCAN", "program": "dft", "energy_above_hull_meV_per_atom": 135, "magnetic_order": "none"}, "notes_on_the_results": {"notes": ["The expansion isn't settled, since its modes vary too much over the zone: a set of wavevectors and a finer one give mean linear coefficients of 3.8 and 4.0 × 10⁻⁶/K, and differ by up to 1.3 in one direction. The numbers that follow may be far off, and aren't counted as results. The phonons are frozen waves at 6 special wavevectors, in supercells of up to 32 atoms, with the crystal pulled and pushed by up to 0.8%. As a check, a set that samples the zone more coarsely (one special wavevector, in a supercell of 32 atoms) gives a mean coefficient of 3.8 × 10⁻⁶/K and a mean Grüneisen parameter of 0.82. In one direction the two sets' coefficients differ by up to 1.3 × 10⁻⁶/K. Both sets were chosen by the learned potentials PET-OMAD and PET-MAD, which give 4.2 and 3.9 × 10⁻⁶/K for the mean coefficient, on structures that the potentials relaxed and DFT didn't.", "At 300 K the mean linear coefficient is 4.0 × 10⁻⁶/K: 3.8 along a, 4.3 along b and 4.2 along c. The mean coefficient is 2.5 at 200 K, 4.8 at 400 K, 5.3 at 500 K, 5.8 at 700 K, 6.0 at 1000 K and 6.2 at 1300 K, and averages 5.5 from 300 to 1000 K. The modes and the stiffness are kept as at 0 K, so above 300 K a real crystal's coefficient usually rises further than these do. At 100 K these wavevectors give 0.6, which may be far off, since they stand poorly for the lowest modes.", "At 300 K the coefficient is the mean Grüneisen parameter, 0.84, times the heat capacity, 2.46 J/(K cm³), over three times the bulk modulus, 173.5 GPa by Reuss's bound, all at the volume that zero-point motion gives at 0 K. The first two multiply to the thermal pressure coefficient, by which the pressure rises at fixed volume: 2.06 MPa/K. The full quasi-harmonic approximation, which lets the crystal soften as it swells and here, as a simplification, takes each frequency as a straight line in the strain, gives 4.0 × 10⁻⁶/K, and in insulators tends to overshoot.", "The lower half of the modes, at 212 cm⁻¹ on average and with 70% of their kinetic energy on Ga, have a Grüneisen parameter of 0.46, and add 1.4 × 10⁻⁶/K to the mean coefficient. For the upper half (591 cm⁻¹, 91% on N) those are 1.48 and 2.6. In the coarser set of wavevectors the parameters differ from these by up to 0.04, and the frequencies by up to 1%. Modes with a negative Grüneisen parameter cancel 4% of what the rest adds. In the coarser set that share is 6%.", "In so low a symmetry the expansion's principal directions needn't be the cell's axes. The three principal coefficients are 3.3, 4.3 and 4.3 × 10⁻⁶/K at 300 K. The lowest lies at 45° to a, 90° to b and 74° to c, and the highest at 90° to a, 0° to b and 90° to c. At that rate β changes by +0.04° for each 1000 K.", "Zero-point motion changes the static crystal's volume by +0.68%, and warming to 300 K by a further +0.15%, which makes 12.22 Å³ per atom. That takes the bulk modulus from the static crystal's 177.7 GPa to 172.6. The heat capacity at 300 K is 18.0 J/(K·mol of atoms) at constant volume, and 18.1 at constant pressure.", "The calculated modes' frequencies follow, in cm⁻¹ at the volume of 0 K, with each one's Grüneisen parameter under an even pressure in brackets. At the zone-boundary point q = (1, 0, 0), which stands for 12.5% of the zone: 94 (−0.38), 95 (−0.23), 114 (−0.15), 116 (−0.11), 134 (−0.62), 176 (0.62), 198 (0.04), 207 (0.99), 226 (1.01), 264 (0.80), 289 (1.06), 338 (0.93), 490 (1.83), 496 (1.75), 516 (1.84), 531 (1.54), 547 (1.75), 567 (1.49), 590 (1.35), 592 (1.42), 625 (1.36), 671 (1.22), 681 (1.14), 715 (1.08). At q = (1, 0, 1/2), which stands for 12.5% of the zone: 103 (−0.48), 107 (−0.37), 121 (−0.18), 127 (−0.17), 159 (−0.13), 176 (−0.12), 201 (0.84), 205 (0.75), 221 (1.11), 266 (0.90), 277 (1.07), 316 (1.06), 493 (1.73), 507 (1.69), 515 (1.85), 535 (1.80), 542 (1.45), 575 (1.43), 592 (1.48), 595 (1.36), 638 (1.30), 664 (1.25), 686 (1.09), 728 (1.15). At q = (3/4, 1/4, 0), which stands for 25.0% of the zone: 127 (0.16), 131 (0.09), 159 (0.11), 177 (0.57), 188 (0.48), 201 (0.58), 209 (0.60), 229 (1.05), 260 (1.12), 274 (0.64), 288 (0.88), 324 (0.96), 506 (1.78), 528 (1.56), 541 (1.56), 553 (1.57), 566 (1.52), 573 (1.49), 588 (1.45), 605 (1.42), 618 (1.43), 656 (1.32), 679 (1.09), 705 (1.13). At q = (3/4, 1/4, −1/2), which stands for 25.0% of the zone: 127 (−0.21), 140 (−0.19), 146 (0.13), 164 (0.42), 183 (0.35), 193 (0.49), 203 (0.37), 233 (0.95), 253 (0.97), 279 (1.02), 304 (0.87), 326 (0.92), 499 (1.74), 525 (1.68), 528 (1.64), 547 (1.52), 568 (1.51), 573 (1.49), 581 (1.51), 597 (1.47), 623 (1.36), 654 (1.29), 695 (1.12), 705 (1.15). At q = (1/2, 1/2, 0), which stands for 12.5% of the zone: 146 (−0.24), 155 (−0.21), 181 (0.50), 191 (0.54), 198 (0.68), 213 (0.44), 223 (0.58), 255 (0.40), 275 (1.17), 294 (1.03), 298 (1.24), 368 (0.74), 511 (1.71), 534 (1.63), 548 (1.53), 560 (1.53), 564 (1.46), 587 (1.50), 603 (1.45), 604 (1.45), 622 (1.41), 634 (1.33), 669 (1.29), 682 (1.06). At q = (1/2, 1/2, 1/2), which stands for 12.5% of the zone: 135 (−0.46), 157 (−0.18), 164 (0.10), 167 (−0.03), 181 (0.31), 185 (−0.04), 201 (0.17), 238 (0.70), 287 (1.08), 320 (1.13), 324 (1.06), 382 (0.79), 512 (1.84), 522 (1.66), 533 (1.64), 549 (1.51), 561 (1.49), 574 (1.46), 580 (1.56), 603 (1.43), 629 (1.37), 640 (1.37), 668 (1.32), 689 (1.01).", "In DFT the crystal has no imaginary mode at the wavevectors that were calculated for these numbers, near the volume that zero-point motion gives it. It is stable throughout the zone in the learned potentials PET-OMAD, PET-MAD and PET-OMat, on structures that the potentials relaxed and DFT didn't. Left out are defects, melting and other changes of phase, and any anharmonicity beyond the modes' shift with strain.", "A separate calculation of its harmonic spectrum, by frozen waves, found no imaginary mode at its own wavevectors."]}, "run_times": {"this_property": ["The learned potential PET-OMAD, relaxation, and quasi-harmonic phonons in supercells (8-atom unit cell): 65 s on 4 vCPUs (AMD EPYC).", "The learned potential PET-MAD, relaxation, and quasi-harmonic phonons in supercells (8-atom unit cell): 78 s on 4 vCPUs (AMD EPYC).", "The learned potential PET-OMat, relaxation, and quasi-harmonic phonons in supercells (8-atom unit cell): 58 s on 4 vCPUs (Intel Xeon).", "r²SCAN single point, 716 runs: from 10 s (8 atoms, 240 k-points) to 33 s (16 atoms, 80 k-points) on 4 vCPUs (AMD EPYC), summing to 5.2 h.", "r²SCAN single point, 576 runs (32 atoms): from 13 s (40 k-points) to 37 s (48 k-points) on 16 vCPUs (AMD EPYC), summing to 3.3 h.", "Together these used 74 vCPU-hours."]}}